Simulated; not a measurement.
{"formula": "TlSr2CaCu2O7", "space_group": "P4/mmm", "property": "relaxed structure and formation energy", "method": {"name": "r²SCAN", "program": "dft", "known_error": "On oxides and halides in our tests, it missed measured formation enthalpies by 0.07 eV per atom and volumes by 1% on average. Its competing phases and elements may have used one too. Put on one zero, their energies agreed within 0.13 meV per atom in nine of ten, but about one magnetic run in fifty ended in another state."}, "notes": ["A learned potential took the relaxation's first steps, and DFT finished it. No distortion of lower symmetry was looked for, except any that an order of spins or orbitals brings, so the crystal may be unstable against one.", "The values with spin–orbit coupling rest on a further run, with no atom moved. All the others leave it out.", "The hull is built from a list of measured and predicted phases of these elements, in the same method. Most of those were relaxed by a learned potential and then loosely by DFT, which in a few left the potential's cell as it was.", "In our tests the cohesive energies of 22 transition metals missed by 0.4 eV per atom on average, and a compound carries its elements' errors in proportion.", "Without spin–orbit coupling, which lowers free atoms of Tl, Pb, Bi and Po, the cohesive energy is too high.", "The states at the Fermi level are averaged over about 0.1 eV.", "A label such as O1 counts that element's sites, in the structure's order.", "Our list of phases has no other structure of this formula, so none was compared.", "r²SCAN binds monovalent Cu in oxides too weakly against divalent Cu and the metal, by about 0.1 eV for each Cu atom in our test against measurement. So it makes Cu₂O unstable against CuO and Cu, though the real one is stable."], "caution": "Some of these results are doubtful; see the notes after them.", "values": {"formation_energy_eV_per_atom": -1.88, "energy_above_hull_meV_per_atom": 8, "cohesive_energy_eV_per_atom": 4.61, "band_gap_eV": 0.0, "states_at_fermi_level_per_eV_per_atom": 0.15, "unenhanced_sommerfeld_coefficient_mJ_per_K2_per_mol_of_atoms": 0.35, "density_g_per_cm3": 6.46, "volume_Å3_per_atom": 13.02, "magnetic_order": "none", "formation_energy_with_spin_orbit_eV_per_atom": -1.874, "band_gap_with_spin_orbit_eV": 0.0, "states_at_fermi_level_with_spin_orbit_per_eV_per_atom": 0.15, "dimensions_of_bonding": 3, "is_polar": false, "nearest_neighbours_Å": {"Cu–O": 1.87, "Tl–O": 2.08, "Ca–O": 2.43, "Sr–O": 2.54}, "neighbours": {"Tl": "6 O (2 at 2.08 and 4 at 2.64 Å, the nearest two 180° apart)", "Sr": "9 O (1 at 2.54, 4 at 2.68 and 4 at 2.72 Å)", "Ca": "8 O at 2.43 Å [CaO₈ cube]", "Cu": "5 O (4 at 1.87 and 1 at 2.29 Å) [CuO₅ square pyramid]", "O1": "2 Sr at 2.54 Å and 4 Tl at 2.64 Å", "O2": "1 Tl at 2.08 Å, 1 Cu at 2.29 Å (Tl–O–Cu 180°) and 4 Sr at 2.68 Å", "O3": "2 Cu at 1.87 Å (172° apart), 2 Ca at 2.43 Å and 2 Sr at 2.72 Å"}, "shortest_distances_of_other_pairs_Å": {"Ca–Cu": 3.14, "Sr–Cu": 3.22, "Cu–Cu": 3.39, "Sr–Ca": 3.53, "Tl–Sr": 3.66, "Tl–Tl": 3.73, "Sr–Sr": 3.73, "Ca–Ca": 3.73}, "lowest_mixture_of_other_formulas": [{"formula": "SrCu2O4", "space_group": "I4_1/a", "share_of_atoms": 0.269, "formation_energy_eV_per_atom": -1.467, "structure_is_by_analogy": true}, {"formula": "Tl2SrO4", "space_group": "Pnma", "share_of_atoms": 0.269, "formation_energy_eV_per_atom": -1.486, "structure_is_from": "the Materials Project"}, {"formula": "Ca2CuO3", "space_group": "Immm", "share_of_atoms": 0.231, "formation_energy_eV_per_atom": -2.418, "structure_is_from": "the Materials Project"}, {"formula": "Sr2CuO3", "space_group": "Immm", "share_of_atoms": 0.231, "formation_energy_eV_per_atom": -2.317, "structure_is_from": "the Materials Project"}], "energy_above_that_mixture_meV_per_atom": 8}, "structure": {"cell": {"a": 3.734, "c": 12.139}, "sites": [["Tl", "1a", 0, 0, 0], ["Sr", "2h", 0.5, 0.5, 0.2091], ["Ca", "1d", 0.5, 0.5, 0.5], ["Cu", "2g", 0, 0, 0.3603], ["O", "1c", 0.5, 0.5, 0], ["O", "2g", 0, 0, 0.1715], ["O", "4i", 0, 0.5, 0.3716]], "relaxed_in": "r²SCAN", "before_relaxation": {"source": "a calculated one from the Materials Project", "space_group": "P4/mmm", "cell": {"a": 3.782, "c": 12.291}, "sites": [["Tl", "1a", 0, 0, 0], ["Sr", "2h", 0.5, 0.5, 0.2091], ["Ca", "1d", 0.5, 0.5, 0.5], ["Cu", "2g", 0, 0, 0.3568], ["O", "1c", 0.5, 0.5, 0], ["O", "2g", 0, 0, 0.1721], ["O", "4i", 0, 0.5, 0.3719]]}}, "notes_on_the_results": {"notes": ["The formation energy is relative to hcp Tl, fcc Sr (ferromagnetic in r²SCAN, unlike the real metal; the moments lower it by about 8 meV per atom), fcc Ca, fcc Cu and O₂ molecules.", "The relaxed crystal is itself among the listed phases, one from the Materials Project, and the Materials Project or the COD lists a sample in its space group.", "No lower state came from starting with parallel or opposed spins.", "By the formula's charges, there are holes on its Cu or its anions, which r²SCAN may spread too far. So the real crystal may have moments or a gap, as most other salts with such holes do in our calculations."]}, "run_times": {"relaxation_and_ground_state": ["r²SCAN single point, 14 runs: from 10 s (13 atoms, 128 k-points, light settings) to 29 s (26 atoms, 64 k-points, spin-polarised, light settings) on 4 vCPUs (AMD EPYC), summing to 4.7 min.", "r²SCAN single point, 2 runs (26 atoms, 64 k-points, spin-polarised, light settings): 11 to 14 s each on 16 vCPUs (AMD EPYC).", "r²SCAN relaxation (13 atoms, 256 k-points, 5 steps): 10 s on 16 vCPUs (AMD EPYC).", "r²SCAN single point with band energies (13 atoms, 256 k-points, bands at 146 k-points): 11 s on 16 vCPUs (AMD EPYC).", "r²SCAN single point with density of states (13 atoms, 128 k-points, 1,024-point k-mesh for the density of states): 11 s on 16 vCPUs (AMD EPYC).", "r²SCAN+SOC single point with density of states (13 atoms, 128 k-points, 1,024-point k-mesh for the density of states): 25 s on 16 vCPUs (AMD EPYC).", "Together these used 41 vCPU-minutes."]}}